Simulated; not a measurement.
{"formula": "RbNiBr3", "space_group": "P6_3/mmc", "property": "magnetic ordering temperature, exchange couplings and magnons", "method": {"name": "r²SCAN+U+rVV10 (U = 2.4 eV on Ni) fit to collinear orders' energies, with a classical Monte Carlo", "program": "The DFT code and UppASD 6.0.2", "known_error": "On oxides and fluorides with a U it was mostly too low, and came within a quarter of the measured ordering temperature for 7 of 9 in our first test but only 1 of 11 in a second, where it gave 0.1 to 2 times the measured one, and it was far too high for a ferromagnetic iodide."}, "notes": ["These values belong to the calculated collinear order, which may well not be the real one, and another order would have others.", "The couplings are from the energies of collinear orders, with the relaxed crystal held. 10 runs were made, in cells of up to 20 atoms. The k-meshes have 18 to 64 points.", "The Curie–Weiss temperature is much rougher than an ordering temperature, and can have the wrong sign where couplings compete.", "A coupling's neighbours are the number of such pairs that an atom of its first site has, on average.", "With the same couplings, quantum spins S would have mean-field and Curie–Weiss temperatures (S + 1)/S times as large as these classical ones.", "With a U the couplings and magnons may still be too strong. Classical spins order too low, which can hide that in the temperature.", "The remaining notes are on the crystal's structure and ground state.", "In our tests on five chlorides and bromides, the gap in r²SCAN with a U was up to 1.5 eV too narrow.", "r²SCAN+U+rVV10 can choose the wrong magnetic order, or give one to a crystal that really has none."], "caution": "Some of these results are doubtful; see the notes after them.", "values": {"neel_temperature_K": null, "mean_field_temperature_K": null, "curie_weiss_temperature_K": -47, "model_keeps_the_order": null, "magnon_bandwidth_meV": null, "mean_spins_with_what_they_induce_μB": {"Ni": 2.0}, "chief_couplings": [{"pair": "Ni–Ni", "distance_Å": 3.09, "neighbours": 2, "spins": "opposed", "J_meV": -3.42}, {"pair": "Ni–Ni", "distance_Å": 7.28, "neighbours": 6, "spins": "67% opposed", "J_meV": -0.87}]}, "measured": ["The measured magnetic order is antiferromagnetic, in a triangular pattern (quoted by Collins and Petrenko, arXiv:cond-mat/9706153, 1997).", "A real order can be non-collinear, or repeat over a longer distance than any of the few arrangements that are calculated.", "Measured: Curie-Weiss temperature -156 K."], "structure": {"cell": {"a": 7.283, "c": 6.185}, "sites": [["Rb", "2c", "1/3", "2/3", 0.25], ["Ni", "2a", 0, 0, 0], ["Br", "6h", 0.8385, 0.677, 0.25]], "relaxed_in": "r²SCAN+U+rVV10 (U = 2.4 eV on Ni)", "starting_structure": "a measured one from the Crystallography Open Database"}, "ground_state": {"method": "r²SCAN+U+rVV10", "program": "dft", "energy_above_hull_meV_per_atom": 0, "magnetic_order": "antiferromagnetic"}, "notes_on_the_results": {"notes": ["They are fitted to E = −Σ J e·e over pairs of unit vectors, so a positive J favours parallel spins. There are 3 couplings, out to 7.3 Å, which take in those of longer bonds. Of the couplings, 1 is too small to tell from none, and taken as none. The fit misses the energies by 0.29 meV per spin, where those energies span 10 meV per spin. So large a misfit could hide weak couplings that matter, so the results are rough.", "All of one atom's couplings add up to: Ni +8.58 meV. In such a sum each counts as positive where it favours this order. In the model, parallel spins lie 10 meV per spin above this order, with the structure held.", "Cooled in UppASD, the model ends in a spiral or canted state, 0.43 meV per spin below this order. That gain is 9.2% of the cooled state's energy. In that state the Ni–Ni pairs at 7.28 Å that are parallel in this order have a mean cosine of −0.50, and the Ni–Ni pairs at 7.28 Å that are opposed in this order have a mean cosine of −0.50. The gain is under twice what the fit misses its own energies by, so it doesn't show which state is really lower.", "In a classical Monte Carlo (UppASD) the cooled state orders at 18 K, against 37 K in mean field. Since that state isn't the collinear order that was calculated, neither of its temperatures is given as a value."]}, "run_times": {"this_property": ["r²SCAN+U+rVV10 single point, 7 runs (spin-polarised): from 15 s (10 atoms, 4×4×4 k-mesh) to 35 s (20 atoms, 32 k-points) on 4 vCPUs (AMD EPYC), summing to 3.1 min.", "r²SCAN+U+rVV10 single point, 3 runs (20 atoms, spin-polarised): from 11 s (24 k-points) to 14 s (32 k-points) on 16 vCPUs (AMD EPYC), summing to 37 s.", "UppASD, classical Heisenberg Monte Carlo temperature scan with the model's ground state (4 spins and 16 couplings per cell, supercells of some thousands of spins): 29 s on 16 vCPUs (AMD EPYC).", "Together these used 30 vCPU-minutes."]}}